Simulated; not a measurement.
{"formula": "Cs2RbTlCl4", "space_group": "P2/m", "property": "spin–orbit splittings at the band edges", "method": {"name": "r²SCAN with spin–orbit coupling", "program": "dft", "known_error": "In our tests on 11 semiconductors with no atom heavier than tellurium, r²SCAN's split-off energies were typically 5% under the measured ones (in Carrier and Wei, arXiv:cond-mat/0403409), while its gaps are usually too narrow, and its spin splittings have had only one test against measurement (Sakano et al., arXiv:1205.3005)."}, "notes": ["The bands, and so the gap, were made self-consistent with spin–orbit coupling, with no atom moved.", "The crystal has an inversion, which with time reversal keeps every level twofold, so no band's spins are split.", "Coordinates of k are in the reciprocal axes of the conventional cell.", "The remaining notes are on the crystal's structure and ground state.", "Without spin–orbit coupling, the gap in r²SCAN+rVV10 of a halide of Tl or Pb is typically about 10% too narrow.", "With spin–orbit coupling a gap in r²SCAN+rVV10 is usually too narrow, so it needn't be nearer the real one than the gap without."], "structure": {"cell": {"a": 8.163, "b": 4.72, "c": 8.198, "beta": 109.39}, "sites": [["Cs", "1a", 0, 0, 0], ["Cs", "1e", 0.5, 0.5, 0], ["Rb", "1f", 0, 0.5, 0.5], ["Tl", "1g", 0.5, 0, 0.5], ["Cl", "2m", 0.2462, 0, 0.7309], ["Cl", "2n", 0.2588, 0.5, 0.2702]], "relaxed_in": "r²SCAN+rVV10", "starting_structure": "a calculated one from the Alexandria database"}, "values": {"r²SCAN_gap_without_the_coupling_eV": 4.4, "r²SCAN_gap_with_the_coupling_eV": 4.13, "valence_top_at": "zone-boundary point k = (0, 0.5, 0.5)", "conduction_bottom_at": "zone-boundary point k = (0, 0, 0.5)", "valence_spin_splitting_meV": 0, "valence_spin_splitting_coefficient_α_eV_Å": 0, "conduction_spin_splitting_meV": 0, "conduction_spin_splitting_coefficient_α_eV_Å": 0}, "ground_state": {"method": "r²SCAN+rVV10", "program": "dft", "energy_above_hull_meV_per_atom": 36, "magnetic_order": "none"}, "notes_on_the_results": {"notes": ["Without the coupling, the conduction edge at the zone-boundary point k = (0, 0, 0.5) has three levels within 1.41 eV. With it, the second pair of levels there lies 1.02 eV higher than the first, and the third 1.62 eV higher. The closest fit to one threefold level has a split-off energy of 732 meV. That doesn't count as a value, since levels so far apart may be unrelated, and fit by chance.", "Without the coupling, the valence edge isn't a threefold level that lies clear of the other bands, so it gets no split-off energy."]}, "run_times": {"this_property": ["r²SCAN single point, 2 runs (8 atoms): 5 s (32 k-points) and 9 s (120 k-points) on 4 vCPUs (AMD EPYC).", "r²SCAN single point with band energies, 2 runs (8 atoms, 32 k-points): 8 s (bands at 36 k-points) and 25 s (bands at 90 k-points) on 4 vCPUs.", "r²SCAN+SOC single point with band energies (8 atoms, 32 k-points, with a search for the band edges over many further k-points): 18 s on 16 vCPUs (Intel Xeon).", "Together these used 7.9 vCPU-minutes."]}}